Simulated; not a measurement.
{"formula": "C14H18N12O8Zn", "space_group": "P-1", "property": "refractive index and optical absorption", "method": {"name": "r²SCAN+rVV10 by independent particles, moved to HSE06's gap, without excitons, local fields, phonons or spin–orbit coupling", "program": "dft", "known_error": "In our tests on 54 crystals with direct gaps over 1.2 eV, it missed the refractive index measured below the gap by 3% on average, while Abbe numbers were about a quarter too high, and absorption near the edge was often only half the measured."}, "notes": ["Local fields would lower the index and the absorption most for light polarised perpendicular to its chains.", "Coordinates of k are in the reciprocal axes of the conventional cell.", "The remaining notes are on the crystal's structure and ground state.", "The gap in r²SCAN+rVV10 is typically 20 to 30% too narrow, by our tests."], "structure": {"cell": {"a": 7.352, "b": 8.437, "c": 8.569, "alpha": 74.46, "beta": 84.52, "gamma": 88.32}, "sites": [["Zn", "1a", 0, 0, 0], ["C", "2i", 0.0169, 0.8627, 0.3723], ["C", "2i", 0.0646, 0.7583, 0.5178], ["C", "2i", 0.1739, 0.6992, 0.2327], ["C", "2i", 0.2152, 0.5924, 0.3802], ["C", "2i", 0.3089, 0.4376, 0.3836], ["C", "2i", 0.3311, 0.8564, 0.842], ["C", "2i", 0.4692, 0.117, 0.2256], ["O", "2i", 0.0867, 0.1989, 0.0714], ["O", "2i", 0.2541, 0.7259, 0.842], ["O", "2i", 0.2628, 0.973, 0.8944], ["O", "2i", 0.3218, 0.3835, 0.8535], ["N", "2i", 0.0736, 0.8336, 0.2299], ["N", "2i", 0.1627, 0.6225, 0.5229], ["N", "2i", 0.3333, 0.376, 0.2553], ["N", "2i", 0.3679, 0.3333, 0.5184], ["N", "2i", 0.4072, 0.2319, 0.3181], ["N", "2i", 0.4312, 0.2036, 0.4748], ["H", "2i", 0.0705, 0.0311, 0.6314], ["H", "2i", -0.0274, 0.2559, 0.0949], ["H", "2i", 0.019, 0.7817, 0.6338], ["H", "2i", 0.1686, 0.2766, 0.987], ["H", "2i", 0.2203, 0.6739, 0.118], ["H", "2i", 0.3251, 0.3693, 0.7441], ["H", "2i", 0.384, 0.1326, 0.1253], ["H", "2i", 0.3101, 0.5014, 0.8407], ["H", "2i", 0.4538, -0.0065, 0.3064]], "relaxed_in": "r²SCAN+rVV10", "starting_structure": "a measured one from the Crystallography Open Database"}, "values": {"refractive_index_at_long_wavelengths": 1.71, "electronic_permittivity": 2.91, "refractive_index_at_589_nm": 1.74, "refractive_index_at_589_nm_by_polarisation": {"at 28° from a": 1.52, "at 26° from c": 1.74, "at 31° from b": 1.94}, "birefringence_at_long_wavelengths": 0.376, "birefringence_at_589_nm": 0.423, "abbe_number": 26, "onset_of_direct_absorption_at_1_per_μm_eV": 4.14, "onset_above_band_gap_eV": 0.06, "onset_of_direct_absorption_at_10_per_μm_eV": 4.78, "direct_absorption_at_589_nm_per_μm": 0, "efficiency_of_an_ideal_solar_cell_0.5_μm_thick_by_direct_absorption_percent": 0.0}, "ground_state": {"method": "r²SCAN+rVV10", "program": "dft", "energy_above_hull_meV_per_atom": 236, "magnetic_order": "none"}, "notes_on_the_results": {"notes": ["Every transition is moved up by 1.18 eV, which makes the least direct gap 4.11 eV, as in HSE06. The band gap in HSE06 is 4.08 eV, and without phonons nothing is absorbed between the two.", "The transition across r²SCAN+rVV10's least direct gap, at a point near k = (0.04, 0.25, 0.45), is forbidden or nearly so: its Kane energy 2|p|²/m is under 0.01 eV. The first transition at that point whose mean Kane energy is 1 eV or more lies 1.05 eV higher.", "Some polarisation reaches 1 per μm at 4.12 eV, and at 4.82 eV all of them do, a spread of 0.69 eV. The first polarisation lies at 21° from b and the last at 36° from a, 88° apart.", "Up to 11 eV, the mean ε₂, smoothed, has 6 peaks, of which the lowest in energy and the most prominent are 2.9 at 5.0 eV, 2.3 at 5.5 eV, 3.1 at 7.5 eV and 3.0 at 8.1 eV.", "The onsets share the error of HSE06's gap. In our tests on crystals other than halides to which it gave 4 to 6 eV, HSE06 missed 14 measured band gaps by 0.4 eV on average, nearly always too narrow, and 28 edges of absorption by as much, either way.", "The remaining notes are on the crystal's structure and ground state.", "Its volume ends 8% smaller and its cell's c ends 6% shorter than in the measured structure from which it began. The calculation leaves out thermal and zero-point expansion."]}, "run_times": {"this_property": ["HSE06 single point with band energies (53 atoms, 18 k-points, bands at 8 k-points): 40 s on 32 vCPUs (AMD EPYC).", "r²SCAN+rVV10 single point with independent-particle optics, 2 runs (53 atoms, 36 k-points): 30 s (1 k-point for the optics, 74 empty bands) and 5.4 min (126 empty bands) on 16 vCPUs (AMD EPYC).", "Together these used 1.9 vCPU-hours."]}}